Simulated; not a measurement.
{"material": "amorphous Hf₆₉La₂₂Sc₉ oxide", "family": "amorphous high-κ oxides", "design": {"base": "Hf", "second": "La", "second_percent": 22, "third": "Sc", "third_percent": 9, "fourth": null, "fourth_percent": 0, "nitrogen": 0}, "nominal_atomic_percent": {"Hf": 24.25, "La": 7.73, "O": 64.85, "Sc": 3.16}, "method": "The learned potential PET-MAD-S 1.6 cooled 6 melts of about 99 atoms (starting temperature 4100 to 4500 K) at 90 to 99 K/ps, with its pressure corrected to DFT's, to 45% of their starting temperature, and then to 300 K in a few ps. r²SCAN+rVV10 then relaxed each glass's atoms and volume at 0 K. Springs kept the hot anions from pairing. So fast a quench leaves more disorder than a real glass has, and the composition may really crystallise or unmix. VASP then calculated the cells in r²SCAN+rVV10 at one k-point, without spin. A cell counts as relaxed if no force is over 0.15 eV/Å. A learned potential proposes how the ions follow a strain or a field, and directions in which it slides are pinned. That can leave one cell's modulus a fifth too high. The moduli are Voigt's averages, an upper bound. Neighbours are counted within 1.32 times the cation's usual distance to its three nearest anions, and their means are over the cations. The mean bond length averages each kind of bond's median. The formation energy is from the elements' crystals and molecules, whose runs had their own cutoff and k-meshes, with no correction. The electrons' responses are plain r²SCAN's. The spectrum is of independent electrons on a finer mesh, with the empty bands raised by HSE06's shift. Tauc's line is fitted where α is 30,000 to 200,000 per cm, and no gap is given where it ends well below the cells' lowest transitions. The index is at 633 nm, from ε∞ in a finite field, with that spectrum's dispersion.", "check_against_measurements": {"summary": "Against measurements on dense films and bulk glasses of oxides and oxynitrides, this method's mean error, and its root-mean-square error in a change, were: density 1% low and 5% (45 cases); Young's modulus 18% low and 21% (29 cases); index 1% high and 3% (34 cases); dielectric constant κ 3% low and 37% (76 cases); Tauc gap 13% low and 23% (31 cases, and 1 with no value). Over amorphous materials of all sorts, they were 1% high and 2% for 50 bond lengths, and 1% high and 13% for 53 coordination numbers. No formation energy or thermal conductivity was compared.", "properties": {"density": {"bar": "met", "least_change_taken_as_resolved": "12%"}, "Young's modulus": {"bar": "missed, with an error in a change of 21% (23% among films), against a bar of 11% and 64% for predicting no change", "least_change_taken_as_resolved": "26%"}, "refractive index": {"bar": "missed, with an error in a change of 4.1% among films, against a bar of 3.5% and 19% for predicting no change", "least_change_taken_as_resolved": "7%"}, "dielectric constant κ": {"bar": "missed, with an error in a change of 37% (45% among films), against a bar of 15% and 90% for predicting no change", "least_change_taken_as_resolved": "57%"}, "Tauc gap": {"bar": "missed, with an error in a change of 23%, against a bar of 9% and 39% for predicting no change", "least_change_taken_as_resolved": "26%"}, "mean bond length": {"bar": "missed, with an error in a change of 2.7% among films, against a bar of 2% and 22% for predicting no change", "least_change_taken_as_resolved": "4%"}, "mean coordination number": {"bar": "missed, with an error in a change of 13% (15% among films), against a bar of 10% and 69% for predicting no change", "least_change_taken_as_resolved": "17%"}}}, "density_g_per_cm3": {"mean": 8.361, "standard_error": 0.065, "cells": 6}, "youngs_modulus_gpa": {"mean": 123.073, "standard_error": 7.511, "cells": 6}, "refractive_index": {"mean": 2.104, "standard_error": 0.007, "cells": 4}, "static_dielectric_constant": {"mean": 22.913, "standard_error": 0.786, "cells": 4}, "tauc_gap_ev": {"mean": 5.379, "standard_error": 0.039, "cells": 4}, "mean_coordination": {"mean": 6.534, "standard_error": 0.073, "cells": 6}, "mean_bond_length_angstrom": {"mean": 2.211, "standard_error": 0.007, "cells": 6}, "formation_energy_ev_per_atom": {"mean": -3.76, "standard_error": 0.006, "cells": 6}, "reuss_lower_bound_on_youngs_modulus_gpa": 108.147, "neighbours": {"Hf": {"O": {"number": 6.264, "median_distance_angstrom": 2.103}}, "La": {"O": {"number": 7.733, "median_distance_angstrom": 2.525}}, "O": {"Hf": {"number": 2.349, "median_distance_angstrom": 2.103}, "La": {"number": 0.906, "median_distance_angstrom": 2.525}, "Sc": {"number": 0.284, "median_distance_angstrom": 2.095}}, "Sc": {"O": {"number": 5.737, "median_distance_angstrom": 2.095}}}, "spectrum": {"note": "Near and below the gap it includes the defect states that so fast a quench leaves.", "photon_energy_ev": [4.4, 4.9, 5.4, 5.9, 6.4, 6.9, 7.4, 7.9, 8.4], "epsilon_2": [0.0, 0.002, 0.07, 0.397, 1.386, 2.946, 4.304, 4.959, 5.235]}, "notes_on_the_results": {"remarks": ["HSE06's highest filled and lowest empty levels at Γ, which may be a defect's, lie 5.12, 5.17, 4.84, 4.93 eV apart in the cells. It puts the six levels on each side of the gap 1.15 eV further apart, on average, than r²SCAN does.", "Tauc's line is fitted to the cells' mean r²SCAN spectrum of independent electrons, raised by that much, where α is 30,000 to 200,000 cm⁻¹. α first reaches 10,000 cm⁻¹ at 5.50 eV and 100,000 cm⁻¹ at 6.20 eV.", "The cells' own indices are 2.112, 2.092, 2.091, 2.120, and those cells' mean density is 8.423 g/cm³."]}, "run_times": ["melt and quench on the learned potential PET-MAD-S 1.6 (with VASP's single points, to correct its pressure), 6 runs (97 to 102 atoms): 8,238 to 12,761 s each on 4 vCPUs (AMD EPYC).", "r²SCAN+rVV10 relaxation in VASP, 6 runs (97 to 102 atoms): 386 to 6,298 s each on 16 vCPUs (AMD EPYC, Intel Xeon).", "r²SCAN response to a field in VASP, 4 runs (97 to 102 atoms): 2,990 to 4,053 s each on 16 vCPUs (AMD EPYC).", "r²SCAN+rVV10 force constants in VASP, 4 runs (97 to 102 atoms): 875 to 2,659 s each on 16 vCPUs (AMD EPYC).", "r²SCAN+rVV10 elastic constants in VASP, 6 runs (97 to 102 atoms): 1,626 to 3,434 s each on 16 vCPUs (AMD EPYC).", "HSE06 levels in VASP, 4 runs (97 to 102 atoms): 336 to 433 s each on 16 vCPUs (AMD EPYC, Intel Xeon).", "r²SCAN optical spectrum in VASP, 4 runs (97 to 102 atoms): 1,298 to 1,555 s each on 16 vCPUs (AMD EPYC)."]}